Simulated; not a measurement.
{"formula": "CaIn2F6", "space_group": "C2/c", "property": "electric field gradients and quadrupole couplings", "method": {"name": "r²SCAN", "program": "dft", "known_error": "In our tests on 74 crystals, 83 quadrupole couplings of various elements lay typically 10% from the measured ones, and within 25% four times in five, though small ones can be far off."}, "notes": ["The gradients are for atoms at rest. Vzz is the tensor's principal value of largest size. A coupling is the size of eQVzz/h, for the isotope's tabulated quadrupole moment Q (Stone, IAEA, INDC(NDS)-0833, 2021). A site's number counts its element's sites in the structure's order.", "Spin–orbit coupling is left out, which can move the gradients at and beside In. In our tests it moved some heavy elements' by next to nothing, and Bi's in Bi₂Se₃ by over half.", "The remaining notes are on the crystal's structure and ground state.", "The gap of a halide in r²SCAN is typically 25 to 35% too narrow, by our tests."], "caution": "Some of these results are doubtful; see the notes after them.", "values": {"sites": {"Ca": {"Vzz_1e21_V_per_m2": 1.96, "asymmetry": 0.03, "isotope": "43Ca", "quadrupole_coupling_size_MHz": 1.93, "highest_NQR_line_MHz": 0.413}, "In": {"Vzz_1e21_V_per_m2": -19.4, "asymmetry": 0.36, "Vzz_axis": "at 19° to its shortest bond (to F)", "isotope": "115In", "quadrupole_coupling_size_MHz": 361, "highest_NQR_line_MHz": 59.6}, "F1": {"Vzz_1e21_V_per_m2": -6.83, "asymmetry": 0.64}, "F2": {"Vzz_1e21_V_per_m2": 6.75, "asymmetry": 0.85}, "F3": {"Vzz_1e21_V_per_m2": 7.33, "asymmetry": 0.31}}}, "structure": {"cell": {"a": 7.491, "b": 13.956, "c": 5.615, "beta": 119.05}, "sites": [["Ca", "4e", 0, 0.0949, 0.25], ["In", "8f", 0.1176, 0.356, 0.0274], ["F", "8f", 0.1154, 0.1962, 0.0248], ["F", "8f", 0.1803, 0.3401, 0.4349], ["F", "8f", 0.1859, 0.0299, 0.7374]], "relaxed_in": "r²SCAN", "starting_structure": "a calculated one from the Alexandria database"}, "ground_state": {"method": "r²SCAN", "program": "dft", "energy_above_hull_meV_per_atom": 30, "magnetic_order": "none"}, "notes_on_the_results": {"notes": ["By Löwdin's projections, In's p orbital along the axis of Vzz holds 0.52 electrons, and the two across it 0.29 each on average. These counts move charge from anions to cations, so they compare only between sites with like neighbours, and to about 0.03 electron. In our tests such counts followed large changes of a gradient, but not always those of about 10%.", "Where the asymmetry is near 1, Vzz's sign and axis say little."]}, "run_times": {"this_property": ["r²SCAN single point with electric field gradients (18 atoms, 175 k-points): 8 s on 16 vCPUs (AMD EPYC).", "r²SCAN single point (18 atoms, 175 k-points): 11 s on 16 vCPUs (AMD EPYC).", "Together these used 5.1 vCPU-minutes."]}}